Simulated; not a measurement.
{"title": "2 Sb (top layer) → Sb₂(g) + a dimer vacancy, at the two atoms of one dimer (bare Sb and bare Sb) on Si(001)-2×1, strained by −3.0% in its plane, with its top layer of Sb", "sort": "desorption of a group V dimer", "process": "epitaxy on Si from the vapour, or its doping, pretreatment or contamination", "equation": "2 Sb (top layer) → Sb₂(g) + a dimer vacancy", "surface": "Si(001)-2×1, strained by −3.0% in its plane, with its top layer of Sb: rows of dimers, eight to a cell. It is clean. The site is the two atoms of one dimer (Sb and Sb), which are bare.", "series": [{"series": "desorption of a group V dimer, as the strain changes (reaction: 2 Sb (top layer) → Sb₂(g) + a dimer vacancy; crystal: Si; face: (001)-2×1; cover of the other sites: none; top layers: one whole layer of the element that leaves; at the two atoms of one dimer (bare Sb and bare Sb))", "what_changes": "the strain", "here": "strained by −3.0% in its plane"}, {"series": "desorption of a group V dimer, as the reaction changes (crystal: Si; face: (001)-2×1; cover of the other sites: none; site: the two atoms of one dimer; strain: strained by −3.0% in its plane; top layers: one whole layer of the element that leaves)", "what_changes": "the reaction", "here": "2 Sb (top layer) → Sb₂(g) + a dimer vacancy, at the two atoms of one dimer (bare Sb and bare Sb)"}, {"series": "desorption of a group V dimer, as the top layers change (reaction: 2 Sb (top layer) → Sb₂(g) + a dimer vacancy; crystal: Si; face: (001)-2×1; cover of the other sites: none; strain: strained by −3.0% in its plane; at the two atoms of one dimer (bare Sb and bare Sb))", "what_changes": "the top layers", "here": "one whole layer of the element that leaves"}], "method": {"slab": "The slab has 7 atomic layers, and was built, before its strain, at the bulk's r²SCAN+rVV10 lattice constants. Its lowest two layers are held, as is the underside's ending of H. The top's reconstruction and cover were chosen, and weren't tested against others. For this record DFT relaxed all but the 64 held atoms of the slab's 144 (Si₉₆Sb₁₆H₃₂), in a periodic cell of 14.91 by 14.91 Å at 90° (2.22 nm²) that is 25 Å high.", "dft": "Plane-wave PAW DFT in our DFT code, with a cutoff of 510 eV (around which the plane waves fade out), the single k-point (0.25, 0.25), Gaussian smearing of 0.02 eV and a dipole correction. Each gas is one molecule in a box, at the same cutoff. Structures were converged on r²SCAN+rVV10's own forces, to 0.03 eV/Å unless a doubt says otherwise, by our optimiser, in which a learned potential only chooses the next point. Each energy is then a single point with a search for lower electronic states, magnetic ones included. The values in HSE06-D3(BJ), rev-vdW-DF2 and RPBE are such single points on r²SCAN+rVV10's structures, and not those methods' own minima or saddles. RPBE has no dispersion term, so can put a state that dispersion binds, as it does a large adsorbed molecule, far too high.", "search": "Paths were searched with the potential PET-MAD (PET-MAD-S 1.6, learned from r²SCAN without spin), with D3(BJ) added. From 1 choice of reacting atoms it relaxed 95 poses with the bonds half made, tried to climb from 2 of them to saddles, and drove the bonds from 10 other starts, and found 9 paths, repeats included. 2 of the lowest paths were then tried in DFT. The record gives one that runs downhill from the gas if there is one, and otherwise the lowest, preferring those without side reactions. Each saddle has a negative curvature in DFT, and was followed down on both sides. A lower path, or another reaction altogether, may exist.", "zero_point_terms": "They are harmonic, from the vibrations of 16 atoms at and around the reacting bonds, with all the others held. Each is for r²SCAN+rVV10's own states, and needn't suit a method whose value is between others.", "warnings": "The optimiser's points go through the program's interface for dynamics, which can warn of a trajectory's energy whenever the search jumps to an unrelated structure. A real change of electronic state at a given structure shows against its single point, and is then listed as a doubt."}, "known_errors": ["This sort of step hasn't been checked against measurements. Where 17 of our saddles' energies from the gas were set against experiments, mostly for small molecules on silicon and metals, r²SCAN+rVV10 was off by 0.38 eV on average (70% of their mean size), and too low in 16. On the same structures the error was 0.30 eV (55%) in rev-vdW-DF2, 0.28 eV (51%) in RPBE.", "In 94 random steps of this kind, a second search with two to four times the tries found a path more than 0.1 eV lower, or one with no barrier, in 6, where barriers averaged 1.0 eV. Six slower ones hadn't ended, and neither search can find a mechanism that wasn't among its routes.", "On our structures, mostly of non-metals, VASP's single points repeated 133 of r²SCAN+rVV10's barriers to 0.008 eV on average (1% of their mean size), and 159 reaction energies to 0.012 eV (1%). A finer k-mesh moved such values by under 0.01 eV on average (under 1%), and by 0.17 eV at most.", "Energies are electronic ones, extrapolated to no smearing, with no zero-point, thermal or entropy terms and no spin–orbit coupling. They hold for this slab and coverage, and the slab's size wasn't varied for this case."], "doubts": ["The two atoms are the first to leave a perfect layer, and leave a vacancy in it. So these values needn't be those that are measured as a whole layer desorbs."], "reacting_bonds": {"site_and_mechanism": "the two atoms leave together", "bonds_to_break": ["Sb11–Si23", "Sb11–Si27", "Sb12–Si28", "Sb12–Si24"]}, "outcome": "One saddle was found on the path. The path's largest rise is from the surface before the step to the products apart.", "values": [{"quantity": "barrier", "definition": "The energy of the saddle less that of the surface before the step.", "eV": {"r²SCAN+rVV10": 3.01, "HSE06-D3(BJ)": 3.44, "rev-vdW-DF2": 2.45, "RPBE": 2.2}, "agreement": "The slab's 3 methods with dispersion span 0.99 eV, or 33% of r²SCAN+rVV10's value.", "zero_point_term_to_add_eV": {"r²SCAN+rVV10": -0.08}}, {"quantity": "reverse barrier", "definition": "The energy of the saddle less that of the path's end.", "eV": {"r²SCAN+rVV10": 0.19, "HSE06-D3(BJ)": 0.13, "rev-vdW-DF2": 0.21, "RPBE": 0.34}, "agreement": "The slab's 3 methods with dispersion span 0.08 eV, or 42% of r²SCAN+rVV10's value.", "zero_point_term_to_add_eV": {"r²SCAN+rVV10": -0.02}}, {"quantity": "largest rise", "definition": "Each method's own largest rise from one state to a later one, between the reactants and the products, among the states that it calculated. In r²SCAN+rVV10 it's from the surface before the step to the products apart.", "eV": {"r²SCAN+rVV10": 3.66, "HSE06-D3(BJ)": 4.65, "rev-vdW-DF2": 3.07, "RPBE": 2.2}, "agreement": "The slab's 3 methods with dispersion span 1.58 eV, or 43% of r²SCAN+rVV10's value.", "zero_point_term_to_add_eV": {"r²SCAN+rVV10": -0.07}}, {"quantity": "reaction energy", "definition": "The energy of the products apart less that of the surface before the step. It's negative where the step releases energy. The surface after is the lowest of 3 relaxed forms.", "eV": {"r²SCAN+rVV10": 3.66, "HSE06-D3(BJ)": 4.65, "rev-vdW-DF2": 3.07, "RPBE": 1.85}, "agreement": "The slab's 3 methods with dispersion agree on the sign, and span 1.58 eV, or 43% of r²SCAN+rVV10's value. RPBE, without dispersion, has the same sign as r²SCAN+rVV10.", "zero_point_term_to_add_eV": {"r²SCAN+rVV10": -0.07}}, {"quantity": "reaction energy before anything leaves", "definition": "The energy of the path's end less that of the surface before the step.", "eV": {"r²SCAN+rVV10": 2.83, "HSE06-D3(BJ)": 3.31, "rev-vdW-DF2": 2.24, "RPBE": 1.86}, "agreement": "The slab's 3 methods with dispersion agree on the sign, and span 1.07 eV, or 38% of r²SCAN+rVV10's value. RPBE, without dispersion, has the same sign as r²SCAN+rVV10.", "zero_point_term_to_add_eV": {"r²SCAN+rVV10": -0.06}}, {"quantity": "desorption energy of what leaves", "definition": "The energy of the products apart less that of the path's end. It includes the surface's relaxation afterwards, and no barrier to it was searched for.", "eV": {"r²SCAN+rVV10": 0.83, "HSE06-D3(BJ)": 1.34, "rev-vdW-DF2": 0.83, "RPBE": -0.01}, "agreement": "The slab's 3 methods with dispersion agree on the sign, and span 0.51 eV, or 61% of r²SCAN+rVV10's value.", "zero_point_term_to_add_eV": {"r²SCAN+rVV10": 0.0}}], "rate_constants": {"about": "log₁₀ of rates in s⁻¹ over one saddle at one site, by harmonic transition-state theory. Each takes its method's energies, and r²SCAN+rVV10's quantum vibrations of the atoms that the zero-point terms cover, with those under 50 cm⁻¹ raised to that. The spread is that of the methods with dispersion. It isn't the whole error, since tunnelling, other paths, anharmonic motion and the other atoms' entropy are left out. None is given where a barrier is too low for the theory, or from a molecule that the method binds by under 3kT. They haven't been checked against measurements, and aren't rates of growth or etching.", "tables": [{"of": "From the surface before the step over the saddle. The products lie above this saddle, so the whole step can be far slower.", "rates": [{"celsius": 400, "log10_per_second": {"r²SCAN+rVV10": -7.4, "HSE06-D3(BJ)": -10.6, "rev-vdW-DF2": -3.2, "RPBE": -1.3}, "spread_in_decades": 7.4}, {"celsius": 600, "log10_per_second": {"r²SCAN+rVV10": -2.3, "HSE06-D3(BJ)": -4.7, "rev-vdW-DF2": 1.0, "RPBE": 2.5}, "spread_in_decades": 5.7}, {"celsius": 800, "log10_per_second": {"r²SCAN+rVV10": 1.0, "HSE06-D3(BJ)": -1.0, "rev-vdW-DF2": 3.6, "RPBE": 4.8}, "spread_in_decades": 4.6}, {"celsius": 1000, "log10_per_second": {"r²SCAN+rVV10": 3.2, "HSE06-D3(BJ)": 1.5, "rev-vdW-DF2": 5.4, "RPBE": 6.4}, "spread_in_decades": 3.9}]}, {"of": "Backwards from the path's end over the saddle. The molecule can desorb instead, so this doesn't rank gases by how readily they react.", "rates": [{"celsius": 400, "log10_per_second": {"r²SCAN+rVV10": 11.4, "HSE06-D3(BJ)": 11.8, "rev-vdW-DF2": 11.2, "RPBE": null}, "spread_in_decades": 0.6}, {"celsius": 600, "log10_per_second": {"r²SCAN+rVV10": 11.7, "HSE06-D3(BJ)": 12.1, "rev-vdW-DF2": 11.6, "RPBE": null}, "spread_in_decades": 0.5}, {"celsius": 800, "log10_per_second": {"r²SCAN+rVV10": 11.9, "HSE06-D3(BJ)": 12.2, "rev-vdW-DF2": 11.8, "RPBE": null}, "spread_in_decades": 0.4}, {"celsius": 1000, "log10_per_second": {"r²SCAN+rVV10": 12.0, "HSE06-D3(BJ)": 12.3, "rev-vdW-DF2": 12.0, "RPBE": null}, "spread_in_decades": 0.3}]}]}, "states": {"about": "All of these are r²SCAN+rVV10's, unless a key names another method. An atom's number is its place in the cell, and a bonded neighbour is any atom within about 1.3 times the sum of the covalent radii, which at a saddle can be a mere contact. Energies count from the surface before the step, with any arriving gas far away. An imaginary wavenumber is from DFT's curvature along a direction that the optimiser's model gave, so its size is a lower limit. Bader's charges are left out where their basins were doubtful, and on a slab with covalent bonds between like atoms, where their signs can mislead. Löwdin's are on another scale, and are too positive by the electrons that their orbitals miss, as their mean shows. A slab's gap and edges are those of the whole thin slab at its k-points, surface states and underside included, so they aren't the material's own. Those points omit Γ, so they can overstate even the slab's gap, and serve only to compare states. Where a molecule has no bound empty level, its LUMO is a state of its box. The dipole is the whole cell's, and is positive where its positive end is on top.", "in_order": [{"state": "the surface before the step", "is": "a minimum", "energy_eV": 0.0, "lengths_Å": {"Sb11–Si23": 2.55, "Sb11–Si27": 2.55, "Sb12–Si28": 2.55, "Sb12–Si24": 2.55}, "bonded_neighbours_Å": {"Sb11": "Si27 2.55, Si23 2.55, Sb12 2.95", "Sb12": "Si24 2.55, Si28 2.55, Sb11 2.95", "Si23": "Si39 2.30, Si38 2.34, Sb11 2.55, Sb7 2.55", "Si24": "Si39 2.30, Si40 2.34, Sb8 2.55, Sb12 2.55", "Si27": "Si43 2.30, Si42 2.34, Sb11 2.55, Sb15 2.55", "Si28": "Si43 2.30, Si44 2.34, Sb16 2.55, Sb12 2.55"}, "loewdin_charges_e": {"Sb11": 0.1, "Sb12": 0.09, "Si23": 0.0, "Si24": 0.0, "Si27": 0.0, "Si28": 0.0, "mean of all atoms": 0.04}, "gap_eV": {"r²SCAN+rVV10": 1.49, "HSE06-D3(BJ)": 1.91}, "band_edges_from_the_vacuum_eV": {"r²SCAN+rVV10": {"highest_filled": -5.18, "lowest_empty": -3.69}, "HSE06-D3(BJ)": {"highest_filled": -5.39, "lowest_empty": -3.47}}, "dipole_e_Å": -0.1}, {"state": "the path's start", "is": "a minimum", "energy_eV": 0.0, "lengths_Å": {"Sb11–Si23": 2.55, "Sb11–Si27": 2.55, "Sb12–Si28": 2.55, "Sb12–Si24": 2.55}}, {"state": "the saddle", "is": "a saddle", "energy_eV": 3.01, "lengths_Å": {"Sb11–Si23": 2.9, "Sb11–Si27": 2.89, "Sb12–Si28": 3.54, "Sb12–Si24": 3.55}, "imaginary_wavenumber_per_cm": 156, "bonded_neighbours_Å": {"Sb11": "Sb12 2.62, Si27 2.89, Si23 2.90", "Sb12": "Sb11 2.62", "Si23": "Si39 2.32, Si38 2.34, Si27 2.75, Sb7 2.66, Sb11 2.90", "Si24": "Si39 2.33, Si40 2.35, Si28 2.51, Sb8 2.68", "Si27": "Si43 2.32, Si42 2.34, Si23 2.75, Sb15 2.66, Sb11 2.89", "Si28": "Si43 2.33, Si44 2.35, Si24 2.51, Sb16 2.68"}, "loewdin_charges_e": {"Sb11": 0.13, "Sb12": -0.06, "Si23": 0.04, "Si24": 0.04, "Si27": 0.04, "Si28": 0.04, "mean of all atoms": 0.04}, "gap_eV": {"r²SCAN+rVV10": 0.46, "HSE06-D3(BJ)": 0.67}, "dipole_e_Å": -0.11}, {"state": "the path's end", "is": "a minimum", "energy_eV": 2.83, "lengths_Å": {"Sb11–Si23": 3.68, "Sb11–Si27": 3.68, "Sb12–Si28": 3.7, "Sb12–Si24": 3.71}, "bonded_neighbours_Å": {"Sb11": "Sb12 2.53", "Sb12": "Sb11 2.53", "Si23": "Si39 2.33, Si38 2.34, Si27 2.55, Sb7 2.67", "Si24": "Si39 2.33, Si40 2.34, Si28 2.54, Sb8 2.67", "Si27": "Si43 2.33, Si42 2.34, Si23 2.55, Sb15 2.66", "Si28": "Si43 2.33, Si44 2.34, Si24 2.54, Sb16 2.67"}, "loewdin_charges_e": {"Sb11": 0.04, "Sb12": 0.04, "Si23": 0.02, "Si24": 0.02, "Si27": 0.02, "Si28": 0.02, "mean of all atoms": 0.04}, "gap_eV": {"r²SCAN+rVV10": 1.09, "HSE06-D3(BJ)": 1.46}, "dipole_e_Å": -0.04, "other_bonds_since_the_reactants": "Si23–Si27 and Si24–Si28 formed"}, {"state": "the surface after the step", "is": "a minimum", "bonded_neighbours_Å": {"Si23": "Si39 2.33, Si38 2.34, Si27 2.57, Sb7 2.67", "Si24": "Si39 2.33, Si40 2.34, Si28 2.57, Sb8 2.67", "Si27": "Si43 2.33, Si42 2.34, Si23 2.57, Sb15 2.67", "Si28": "Si43 2.33, Si44 2.34, Si24 2.57, Sb16 2.67"}, "loewdin_charges_e": {"Si23": 0.02, "Si24": 0.02, "Si27": 0.02, "Si28": 0.02, "mean of all atoms": 0.04}, "gap_eV": {"r²SCAN+rVV10": 1.35, "HSE06-D3(BJ)": 1.75}, "band_edges_from_the_vacuum_eV": {"r²SCAN+rVV10": {"highest_filled": -5.19, "lowest_empty": -3.84}, "HSE06-D3(BJ)": {"highest_filled": -5.39, "lowest_empty": -3.64}}, "dipole_e_Å": -0.06, "other_bonds_since_the_reactants": "Si23–Si27 and Si24–Si28 formed"}, {"state": "the leaving gas", "is": "a molecule of Sb₂", "bonded_neighbours_Å": {"Sb11": "Sb12 2.48", "Sb12": "Sb11 2.48"}, "loewdin_charges_e": {"Sb11": 0.05, "Sb12": 0.05, "mean of all atoms": 0.05}, "homo_lumo_gap_eV": {"r²SCAN+rVV10": 2.58, "HSE06-D3(BJ)": 3.0}}]}, "structures": {"about": "Positions in Å of the reacting groups and the atoms that hold them, with the vacuum along +z. The slab is periodic in its plane, so two bonded atoms may be printed a cell apart. The minima and saddles are r²SCAN+rVV10's.", "the path's start": "Sb7 7.85 3.73 15.64; Sb8 10.80 3.73 15.63; Sb11 7.84 7.46 15.63; Sb12 10.79 7.46 15.64; Sb15 7.85 11.19 15.64; Sb16 10.80 11.19 15.63; Si23 7.55 5.59 13.92; Si24 11.09 5.59 13.92; Si27 7.55 9.32 13.92; Si28 11.09 9.32 13.92; Si38 5.59 5.59 12.65; Si39 9.32 5.59 12.44; Si40 13.05 5.59 12.65; Si42 5.59 9.32 12.65; Si43 9.32 9.32 12.44; Si44 13.05 9.32 12.65", "the saddle": "Sb7 7.85 4.06 15.53; Sb8 10.78 4.20 15.60; Sb11 7.51 7.46 16.38; Sb12 10.05 7.46 16.99; Sb15 7.85 10.86 15.52; Sb16 10.78 10.72 15.60; Si23 7.52 6.08 13.83; Si24 11.13 6.20 13.85; Si27 7.52 8.83 13.83; Si28 11.13 8.71 13.86; Si38 5.57 5.64 12.62; Si39 9.35 5.74 12.44; Si40 13.04 5.64 12.61; Si42 5.57 9.27 12.62; Si43 9.35 9.17 12.44; Si44 13.04 9.27 12.61", "the path's end": "Sb7 7.86 4.22 15.59; Sb8 10.78 4.22 15.59; Sb11 8.06 7.46 17.23; Sb12 10.59 7.47 17.25; Sb15 7.86 10.70 15.59; Sb16 10.78 10.69 15.59; Si23 7.52 6.18 13.82; Si24 11.13 6.18 13.82; Si27 7.51 8.73 13.82; Si28 11.13 8.73 13.82; Si38 5.59 5.65 12.60; Si39 9.32 5.74 12.42; Si40 13.05 5.65 12.60; Si42 5.59 9.27 12.60; Si43 9.32 9.17 12.42; Si44 13.05 9.27 12.60"}, "run_times": ["relaxations with the learned potential PET-MAD and D3(BJ) (144 atoms): 94 s on 8 vCPUs (AMD EPYC).", "r²SCAN+rVV10 relaxation in our DFT code, with the learned potential PET-MAD choosing the steps, 5 runs (142 to 144 atoms): 54 to 252 s each on 16 vCPUs (AMD EPYC, Intel Xeon).", "r²SCAN+rVV10 single point in our DFT code, with a search for lower electronic states, 12 runs (142 to 144 atoms): 80 to 1,500 s each on 16 vCPUs (AMD EPYC, Intel Xeon).", "search for the step's paths with the learned potential PET-MAD and D3(BJ) (144 atoms): 3,288 s on 16 vCPUs (AMD EPYC).", "r²SCAN+rVV10 search for saddles and their ends in our DFT code, with the learned potential PET-MAD choosing the steps, 2 runs (144 atoms): 1,453 to 2,391 s each on 16 vCPUs (AMD EPYC).", "r²SCAN+rVV10 relaxation of a molecule in our DFT code, with the learned potential PET-MAD choosing the steps (2 atoms): 25 s on 8 vCPUs (AMD EPYC).", "r²SCAN+rVV10 single point of a molecule in our DFT code, with a search for lower electronic states (2 atoms): 47 s on 8 vCPUs (AMD EPYC).", "rev-vdW-DF2 single point of a molecule in our DFT code, with a search for lower electronic states (2 atoms): 24 s on 8 vCPUs (Intel Xeon).", "RPBE single point of a molecule in our DFT code, with a search for lower electronic states (2 atoms): 12 s on 8 vCPUs (Intel Xeon).", "HSE06-D3(BJ) single point of a molecule in our DFT code, with a search for lower electronic states (2 atoms): 21 s on 8 vCPUs (AMD EPYC).", "rev-vdW-DF2 single point in our DFT code, with a search for lower electronic states (144 atoms): 61 s on 16 vCPUs (AMD EPYC).", "RPBE single point in our DFT code, with a search for lower electronic states (144 atoms): 49 s on 16 vCPUs (AMD EPYC).", "HSE06-D3(BJ) single point in our DFT code, with a search for lower electronic states (144 atoms): 19 s on one H200.", "rev-vdW-DF2 single points on 3 structures in our DFT code, with a search for lower electronic states (144 atoms): 281 s on 16 vCPUs (AMD EPYC).", "RPBE single points on 3 structures in our DFT code, with a search for lower electronic states (144 atoms): 305 s on 16 vCPUs (AMD EPYC).", "HSE06-D3(BJ) single points on 3 structures in our DFT code, with a search for lower electronic states (144 atoms): 78 s on one H200.", "r²SCAN+rVV10 force constants by finite differences in our DFT code, 4 runs (142 to 144 atoms): 923 to 2,401 s each on 16 vCPUs (AMD EPYC).", "r²SCAN+rVV10 force constants by finite differences in our DFT code (2 atoms): 37 s on 8 vCPUs (Intel Xeon)."]}